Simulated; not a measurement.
{"formula": "C5H11Cl2NO2PtS", "space_group": "P1", "property": "band gap", "method": {"name": "HSE06, without phonons or spin–orbit coupling, but for the values that name the coupling", "program": "dft", "known_error": "In our tests on crystals of molecules or rare-gas atoms, HSE06's gap was 2 to 4.6 eV narrower than our G₀W₀'s and 3.8 narrower than one measured band gap, though 0.3 above one edge of absorption."}, "notes": ["If this gap lies between the filled and the empty d levels of Pt, excitations within that shell can absorb light far below it.", "The change that spin–orbit coupling makes to the gap is from HSE06 made self-consistent with it.", "Coordinates of k are in the reciprocal axes of the conventional cell."], "values": {"band_gap_eV": 4.48, "gap_type": "indirect", "valence_top_at": "zone-boundary point k = (0.5, 0.5, 0.5)", "conduction_bottom_at": "Γ", "least_direct_gap_eV": 4.51, "least_direct_gap_at": "Γ", "band_gap_with_spin_orbit_eV": 4.31, "gap_type_with_spin_orbit": "direct, or nearly so", "least_direct_gap_with_spin_orbit_eV": 4.31}, "structure": {"cell": {"a": 7.159, "b": 8.296, "c": 8.798, "alpha": 74.87, "beta": 84.52, "gamma": 77.06}, "sites": [["N", "1a", 0.0002, -0.0009, -0.0033], ["N", "1a", 0.4044, 0.204, 0.7203], ["H", "1a", 0.0108, 0.5602, 0.7939], ["H", "1a", 0.1187, 0.1547, 0.1861], ["H", "1a", 0.101, 0.6724, 0.4587], ["H", "1a", 0.135, 0.4235, 0.9641], ["H", "1a", 0.1472, 0.9893, 0.9859], ["H", "1a", 0.1997, 0.5145, 0.2699], ["H", "1a", 0.2152, 0.1418, 0.5897], ["H", "1a", 0.2434, 0.743, 0.7869], ["H", "1a", 0.2934, 0.2777, 0.7689], ["H", "1a", 0.3471, 0.8764, 0.5376], ["H", "1a", 0.4043, 0.6054, 0.9346], ["H", "1a", 0.4197, 0.5685, 0.7418], ["H", "1a", 0.4715, 0.1182, 0.3609], ["H", "1a", 0.5146, 0.2691, 0.6994], ["H", "1a", 0.5908, 0.8191, 0.4758], ["H", "1a", 0.6402, 0.1053, 0.5002], ["H", "1a", 0.6813, 0.2824, 0.2072], ["H", "1a", 0.7832, 0.9876, 0.1721], ["H", "1a", 0.854, 0.4011, 0.2161], ["H", "1a", 0.9642, 0.1008, 0.3501], ["H", "1a", 0.9602, 0.6115, 0.9806], ["H", "1a", 0.9782, 0.8934, 0.9681], ["Pt", "1a", 0.4928, 0.9894, 0.8964], ["Pt", "1a", 0.885, 0.1974, 0.8176], ["C", "1a", 0.0008, 0.5083, 0.9209], ["C", "1a", 0.0343, 0.8121, 0.2555], ["C", "1a", 0.2764, 0.3767, 0.4719], ["C", "1a", 0.3452, 0.1956, 0.5674], ["C", "1a", 0.3866, 0.6649, 0.8096], ["C", "1a", 0.4918, 0.895, 0.5455], ["C", "1a", 0.4985, 0.0831, 0.4866], ["C", "1a", 0.8259, 0.3004, 0.1679], ["C", "1a", 0.9372, 0.988, 0.163], ["C", "1a", 0.9731, 0.1356, 0.2212], ["O", "1a", 0.0261, 0.7904, 0.4077], ["O", "1a", 0.1086, 0.7009, 0.1865], ["O", "1a", 0.2357, 0.4963, 0.5358], ["O", "1a", 0.2548, 0.3906, 0.3233], ["S", "1a", 0.5616, 0.7978, 0.7492], ["S", "1a", 0.8069, 0.3957, 0.9573], ["Cl", "1a", 0.4371, 0.1819, 0.0555], ["Cl", "1a", 0.5917, 0.7641, 0.1121], ["Cl", "1a", 0.7686, 0.4091, 0.5962], ["Cl", "1a", 0.9552, 0.9931, 0.6695]], "relaxed_in": "r²SCAN+rVV10", "starting_structure": "a measured one from the Crystallography Open Database"}, "ground_state": {"method": "r²SCAN+rVV10", "program": "dft", "energy_above_hull_meV_per_atom": 162, "band_gap_eV": 3.32, "band_gap_with_spin_orbit_eV": 3.12, "magnetic_order": "none"}, "run_times": {"this_property": ["HSE06 single point with band energies, 2 runs (46 atoms): 22 s (8 k-points, bands at 3 k-points) and 77 s (12 k-points, bands at 7 k-points) on 16 vCPUs.", "HSE06+SOC single point with band energies (46 atoms, 8 k-points, bands at 3 k-points): 5.2 min on 32 vCPUs (Intel Xeon).", "Together these used 3.2 vCPU-hours."]}}